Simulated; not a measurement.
{"formula": "La4AuC", "space_group": "C2/c", "property": "relaxed structure and formation energy", "method": {"name": "r²SCAN", "program": "our DFT code", "known_error": "On alloys and other crystals with few anions or none in our tests, it missed measured formation enthalpies by 0.05 eV per atom and volumes by 1.5% on average. Its competing phases and elements may have used any of our builds. Put on one zero, their energies agreed within 0.13 meV per atom in nine of ten, but about one magnetic run in fifty ended in another state."}, "notes": ["A learned potential took the relaxation's first steps, and DFT finished it. No distortion of lower symmetry was looked for, except any that an order of spins or orbitals brings, so the crystal may be unstable against one.", "The values with spin–orbit coupling rest on a further run, with no atom moved. All the others leave it out. In our tests on six compounds, our DFT code and VASP differed by 0.01 eV per atom on average in the coupling's effect on the formation energy.", "The hull is built from a list of measured and predicted phases of these elements, in the same method. Most of those were relaxed by a learned potential and then loosely by DFT, which in a few left the potential's cell as it was.", "In our tests the cohesive energies of 22 transition metals missed by 0.4 eV per atom on average, and a compound carries its elements' errors in proportion.", "The states at the Fermi level are averaged over about 0.1 eV.", "A label such as La1 counts that element's sites, in the structure's order.", "The formation energy is relative to double hcp La, fcc Au and graphite.", "Our list of phases has no other structure of this formula, so none was compared."], "values": {"formation_energy_eV_per_atom": -0.341, "energy_above_hull_meV_per_atom": 87, "cohesive_energy_eV_per_atom": 4.8, "band_gap_eV": 0.0, "states_at_fermi_level_per_eV_per_atom": 1.03, "unenhanced_sommerfeld_coefficient_mJ_per_K2_per_mol_of_atoms": 2.43, "density_g_per_cm3": 7.19, "volume_Å3_per_atom": 29.41, "magnetic_order": "none", "formation_energy_with_spin_orbit_eV_per_atom": -0.352, "band_gap_with_spin_orbit_eV": 0.0, "states_at_fermi_level_with_spin_orbit_per_eV_per_atom": 1.03, "dimensions_of_bonding": 3, "is_polar": false, "nearest_neighbours_Å": {"La–C": 2.53, "La–Au": 3.05}, "neighbours": {"La1": "1 C at 2.53 Å, 2 Au at 3.05 and 3.47 Å and 9 La at 3.31 to 4.08 Å", "La2": "2 C at 2.55 and 2.79 Å (94° apart), 2 Au at 3.23 and 3.31 Å and 8 La at 3.51 to 4.08 Å", "Au": "8 La at 3.05 to 3.47 Å", "C": "6 La (2 at 2.53, 2 at 2.55 and 2 at 2.79 Å) [CLa₆ octahedron, uneven bonds, angles 82 to 105°]"}, "lowest_mixture_of_other_formulas": [{"formula": "La2Au", "space_group": "Pnma", "share_of_atoms": 0.5, "formation_energy_eV_per_atom": -0.632, "structure_is_from": "the Materials Project"}, {"formula": "La2C", "space_group": "R-3m", "share_of_atoms": 0.5, "formation_energy_eV_per_atom": -0.223, "structure_is_by_analogy": true}], "energy_above_that_mixture_meV_per_atom": 87}, "structure": {"cell": {"a": 8.467, "b": 14.892, "c": 6.551, "beta": 121.29}, "sites": [["La", "8f", 0.1305, 0.199, 0.1303], ["La", "8f", 0.2313, 0.0465, 0.6935], ["Au", "4e", 0, 0.6176, 0.25], ["C", "4e", 0, 0.0708, 0.25]], "relaxed_in": "r²SCAN", "before_relaxation": {"source": "a calculated one from the Alexandria database", "space_group": "C2/c", "cell": {"a": 8.55, "b": 14.873, "c": 6.526, "beta": 121.51}, "sites": [["La", "8f", 0.1276, 0.1989, 0.1281], ["La", "8f", 0.2291, 0.0466, 0.6957], ["Au", "4e", 0, 0.6186, 0.25], ["C", "4e", 0, 0.0716, 0.25]]}}, "notes_on_the_results": {"notes": ["No lower state came from starting with parallel or opposed spins. The first, coarse run had moments, which died in the relaxation."]}, "run_times": {"relaxation_and_ground_state": ["The learned potential PET-MAD, first guess at the structure, which DFT may not use (12 atoms): 10 s on 4 vCPUs (Intel Xeon).", "Our DFT code, r²SCAN single point, 2 runs (12 atoms): 18 s (105 k-points, light settings) and 69 s (36 k-points, spin-polarised) on 4 vCPUs (AMD EPYC).", "Our DFT code, r²SCAN single point, 16 runs (12 atoms): from 10 s (240 k-points) to 74 s (105 k-points, spin-polarised, light settings) on 16 vCPUs, summing to 9.8 min.", "Our DFT code, r²SCAN relaxation, 2 runs (12 atoms, 120 k-points, spin-polarised, 8 steps): 96 s to 2.9 min each on 16 vCPUs.", "Our DFT code, r²SCAN single point with band energies (12 atoms, 150 k-points, bands at 186 k-points): 67 s on 16 vCPUs (Intel Xeon).", "Our DFT code, r²SCAN single point with density of states (12 atoms, 63 k-points, 504-point k-mesh for the density of states): 16 s on 16 vCPUs (AMD EPYC).", "Our DFT code, r²SCAN+SOC single point with density of states (12 atoms, 63 k-points, 504-point k-mesh for the density of states): 82 s on 16 vCPUs (AMD EPYC).", "Together these used 4.6 vCPU-hours."]}}